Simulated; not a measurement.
{"formula": "RbCu2ICl2", "space_group": "P2_1/m", "property": "effective masses", "method": {"name": "r²SCAN+rVV10 without spin–orbit coupling or phonons, as the bare bands' conductivity masses, averaged over each edge's carriers at 300 K", "program": "The DFT code and BoltzTraP2 26.3.1", "known_error": "We have no test on bands as narrow as its holes', whose masses depend strongly on the functional, and whose real carriers often hop as small polarons, while in our tests the electrons' masses of 12 semiconductors were 8% off HSE06's."}, "notes": ["A carrier's mass is the harmonic mean over directions.", "The distance to the next band is the least at one k-point, among the states within 0.1 eV of the edge.", "Spin–orbit coupling on its heavy atoms can change the masses markedly.", "Values are capped at 50 mₑ. A heavier mass is only rough, and the interpolation's noise can make it far too light.", "The remaining notes are on the crystal's structure and ground state.", "r²SCAN+rVV10 puts Cu's and Ag's filled d levels too high, so such a compound's gap is typically 1 to 2 eV too narrow, and can close."], "structure": {"cell": {"a": 7.373, "b": 5.271, "c": 8.494, "beta": 110.8}, "sites": [["Rb", "2e", 0.1718, 0.25, 0.3654], ["Cu", "4f", 0.3897, 0.5015, 0.8473], ["I", "2e", 0.721, 0.25, 0.9269], ["Cl", "2e", 0.1103, 0.25, 0.7241], ["Cl", "2e", 0.6213, 0.25, 0.3865]], "relaxed_in": "r²SCAN+rVV10", "starting_structure": "a calculated one, made by putting other elements into a structure from the Materials Project or the Crystallography Open Database and relaxing it with the learned potential PET-OMat"}, "values": {"electron_mass_mₑ": 0.42, "electron_masses_by_direction_mₑ": {"at 6° from a": 0.35, "along b": 0.44, "at 6° from the normal to the ab plane": 0.52}, "electron_density_of_states_mass_mₑ": 0.41, "effective_density_of_conduction_states_at_300_K_per_cm3": 6.7e+18, "conduction_bottom_at": "Γ", "distance_to_the_next_conduction_band_eV": 1.16, "hole_mass_mₑ": 6.2, "hole_masses_by_direction_mₑ": {"at 2° from c": 3.4, "along b": 5.8, "at 2° from the normal to the bc plane": "over 50"}, "hole_density_of_states_mass_mₑ": 6.2, "effective_density_of_valence_states_at_300_K_per_cm3": 3.9e+20, "valence_top_at": "Γ", "distance_to_the_next_valence_band_eV": 0.04}, "ground_state": {"method": "r²SCAN+rVV10", "program": "dft", "energy_above_hull_meV_per_atom": 0, "magnetic_order": "none"}, "notes_on_the_results": {"notes": ["Holes, whose edge lies at Γ: 3.41 mₑ at 2° from c, 5.82 along b and 55 at 2° from the normal to the bc plane, with a harmonic mean of 6.20. Their density-of-states mass, with all bands and valleys, is 6.18 mₑ. At the edge's own wavevector, the next band lies 0.15 eV lower. Among the states within 0.1 eV of the edge, that vertical distance falls to about 0.04 eV."]}, "run_times": {"this_property": ["r²SCAN+rVV10 single point with band energies, 6 runs (12 atoms, 36 k-points): from 9 s (bands at 248 k-points) to 32 s (bands at 320 k-points) on 16 vCPUs, summing to 1.8 min.", "BoltzTraP2, band interpolation and Boltzmann transport (12 atoms, 9 bands, 471 irreducible k-points): 20 s on 4 vCPUs (AMD EPYC).", "Together these used 29 vCPU-minutes."]}}